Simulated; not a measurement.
{"formula": "Pd2PtIn", "space_group": "Pmmn", "property": "relaxed structure and formation energy", "method": {"name": "r²SCAN", "program": "our DFT code", "known_error": "On alloys and other crystals with few anions or none in our tests, it missed measured formation enthalpies by 0.05 eV per atom and volumes by 1.5% on average. Its competing phases and elements may have used any of our builds. Put on one zero, their energies agreed within 0.13 meV per atom in nine of ten, but about one magnetic run in fifty ended in another state."}, "notes": ["A learned potential took the relaxation's first steps, and DFT finished it. No distortion of lower symmetry was looked for, except any that an order of spins or orbitals brings, so the crystal may be unstable against one.", "The values with spin–orbit coupling rest on a further run, with no atom moved. All the others leave it out. In our tests on six compounds, our DFT code and VASP differed by 0.01 eV per atom on average in the coupling's effect on the formation energy.", "The hull is built from a list of measured and predicted phases of these elements, in the same method. Most of those were relaxed by a learned potential and then loosely by DFT, which in a few left the potential's cell as it was.", "In our tests the cohesive energies of 22 transition metals missed by 0.4 eV per atom on average, and a compound carries its elements' errors in proportion.", "The states at the Fermi level are averaged over about 0.1 eV.", "The formation energy is relative to fcc Pd (ferromagnetic in r²SCAN, unlike the real metal; the moments lower that metal by about 10 meV per Pd atom), fcc Pt and tetragonal In."], "structure": {"origin_choice": 2, "cell": {"a": 4.625, "b": 5.793, "c": 4.807}, "sites": [["Pd", "4e", 0.25, 0.5017, 0.175], ["Pt", "2a", 0.25, 0.25, 0.6841], ["In", "2b", 0.25, 0.75, 0.6734]], "relaxed_in": "r²SCAN", "before_relaxation": {"source": "a calculated one from the Alexandria database", "space_group": "Pmmn", "origin_choice": 2, "cell": {"a": 4.673, "b": 5.827, "c": 4.865}, "sites": [["Pd", "4e", 0.25, 0.5013, 0.1736], ["Pt", "2a", 0.25, 0.25, 0.683], ["In", "2b", 0.25, 0.75, 0.6725]]}}, "values": {"formation_energy_eV_per_atom": -0.452, "energy_above_hull_meV_per_atom": 28, "cohesive_energy_eV_per_atom": 4.52, "band_gap_eV": 0.0, "states_at_fermi_level_per_eV_per_atom": 0.39, "unenhanced_sommerfeld_coefficient_mJ_per_K2_per_mol_of_atoms": 0.91, "density_g_per_cm3": 13.48, "volume_Å3_per_atom": 16.1, "magnetic_order": "none", "formation_energy_with_spin_orbit_eV_per_atom": -0.438, "band_gap_with_spin_orbit_eV": 0.0, "states_at_fermi_level_with_spin_orbit_per_eV_per_atom": 0.43, "dimensions_of_bonding": 3, "is_polar": false, "nearest_neighbours_Å": {"Pd–Pt": 2.77, "Pd–In": 2.79}, "neighbours": {"Pd": "4 Pt (1 at 2.77, 2 at 2.81 and 1 at 2.85 Å), 4 In (1 at 2.79, 1 at 2.81 and 2 at 2.83 Å) and 4 Pd (2 at 2.86, 1 at 2.88 and 1 at 2.92 Å) [anticuboctahedron]", "Pt": "8 Pd (2 at 2.77, 4 at 2.81 and 2 at 2.85 Å) and 4 In (2 at 2.88 and 2 at 2.90 Å) [anticuboctahedron]", "In": "8 Pd (2 at 2.79, 2 at 2.81 and 4 at 2.83 Å) and 4 Pt (2 at 2.88 and 2 at 2.90 Å) [anticuboctahedron]"}, "lowest_mixture_of_other_formulas": [{"formula": "Pd3In", "space_group": "I4/mmm", "share_of_atoms": 0.667, "formation_energy_eV_per_atom": -0.503, "structure_is_from": "the Materials Project"}, {"formula": "Pt3In", "space_group": "Pm-3m", "share_of_atoms": 0.333, "formation_energy_eV_per_atom": -0.433, "structure_is_from": "the Materials Project"}], "energy_above_that_mixture_meV_per_atom": 28}, "notes_on_the_results": {"notes": ["Another structure of this formula, one from Alexandria in space group P4/mmm, lies 13 meV per atom below the crystal. That structure has a formation energy of −0.465 eV per atom and 16.0 Å³ per atom, and is listed with 4 atoms in its primitive cell. On its own mesh of k-points, that structure's gap is zero in r²SCAN.", "No lower state came from starting with parallel or opposed spins."]}, "run_times": {"relaxation_and_ground_state": ["The learned potential PET-MAD, first guess at the structure, which DFT may not use (8 atoms): 12 s on 4 vCPUs (Intel Xeon).", "Our DFT code, r²SCAN single point, 9 runs (8 atoms): from 8 s (240 k-points, light settings) to 20 s (672 k-points) on 4 vCPUs (AMD EPYC), summing to 2.2 min.", "Our DFT code, r²SCAN single point, 4 runs (16 atoms, spin-polarised, light settings): from 9 s to 17 s (both of those: 120 k-points) on 16 vCPUs, summing to 48 s.", "Our DFT code, r²SCAN relaxation, 2 runs (8 atoms): 10 s (300 k-points, 6 steps) and 13 s (672 k-points, 4 steps) on 16 vCPUs (AMD EPYC).", "Our DFT code, r²SCAN single point with band energies (8 atoms, 360 k-points, bands at 300 k-points): 9 s on 16 vCPUs (AMD EPYC).", "Our DFT code, r²SCAN single point with density of states (8 atoms, 180 k-points, 1,440-point k-mesh for the density of states): 13 s on 16 vCPUs (AMD EPYC).", "Our DFT code, r²SCAN+SOC single point with density of states (8 atoms, 180 k-points, 1,440-point k-mesh for the density of states): 38 s on 16 vCPUs (AMD EPYC).", "Together these used 45 vCPU-minutes."]}}